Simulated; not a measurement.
{"material": "amorphous SiO₂/largely crystalline HfO₂ with an oxide layer of 50% Ge and 50% Zr", "family": "dipole layers between amorphous silica and largely crystalline hafnia", "design": {"dopant": "Ge", "codopant": "Zr", "share": 50}, "added_cations_1e14_per_cm2": {"Ge": 3.63, "Zr": 3.63}, "method": "Learned potentials made this structure. NEP89 quenched the two films, and PET-MAD relaxed them, and then, with every mass set to 25 u, melted the middle of the stack at 5000 K, held it at 3200 K for 4.5 ps, cooled it to 1400 K in 9 ps and then to 100 K, and relaxed it. r²SCAN at 500 eV (PAW, Γ point, dipole correction) then relaxed it for up to 12 steps, towards 0.12 eV/Å. Atoms tagged 0 stayed where the potentials put them, and those tagged 2 moved as one body. The undoped stacks' and crystalline oxides' values were calculated beforehand in the DFT code, with the same PAW files. A threshold shift is the vacuum step of a blank, which is the same stack with a layer of HfO₂, less this stack's.", "check_against_measurements": "This method missed its check: for six elements, differences between mean shifts were 0.32 V off, where 0.25 was allowed and predicting no change gives 0.44. That supports a large change's direction, and not its size. The other quantities are unchecked. No measured shift was compared for Ge. No measured shift was compared for Zr.", "limits": "There is no silicon channel, gate metal or fixed charge, and the layer was put at the interface by hand. The potentials have no explicit long-range electrostatics. PET-MAD's energies favour large dipoles more than r²SCAN's do, so it probably exaggerates differences between layers. The slab's free faces can set its gap. The melt's height is fixed by an assumed volume for each oxide, which the added thickness mostly repeats.", "note": "This is one small glass. Its step scatters from glass to glass by 0.6 to 1.2 V, depending on the layer, so only the mean of many is a prediction. A state's shares are as the DFT code divides it among the atoms, and another division would give other shares.", "zero_of_the_shifts": "The blank only adds HfO₂ to HfO₂, which should shift nothing, yet its vacuum step lies 0.26 ± 0.05 V from that of the stack with no layer, for an unknown cause. So the zero of these shifts is unsure by about that much, and those from the blank were mostly more negative than the measured ones. This layer's mean shift is negative from the blank and positive from the stack with no layer, so the calculation doesn't show which way it moves a threshold.", "threshold_shift_of_all_cells_V": {"mean": -0.046, "standard_error": 0.062, "cells": 127, "mean_from_the_stack_with_no_layer": 0.218}, "r2SCAN": {"vacuum_step_hafnia_less_silica_eV": -1.117, "slab_gap_eV": 4.171, "highest_filled_state_shares": {"Si": 0.0, "O": 0.96, "Hf": 0.04, "Zr": 0.0, "Ge": 0.0}, "lowest_empty_state_shares": {"Si": 0.05, "O": 0.51, "Hf": 0.29, "Zr": 0.03, "Ge": 0.12}, "threshold_shift_V": -0.678, "largest_force_left_eV_per_angstrom": 0.051, "dopants": {"Ge": {"effective_coordination_number": 3.94, "oxygen_bond_angstrom": 1.752, "share_of_its_oxygens_on_Si": 0.38, "share_of_its_oxygens_on_Hf": 0.56}, "Zr": {"effective_coordination_number": 4.78, "oxygen_bond_angstrom": 2.037, "share_of_its_oxygens_on_Si": 0.32, "share_of_its_oxygens_on_Hf": 0.58}}, "Si_O_Si_bridges": 42, "oxygens_on_one_Si": 12, "O_O_bonds": 0}, "structure_from_the_learned_potentials": {"cell_angstrom": [10.5, 10.5, 29.0], "elements": "Si O O Si O O Si O O O O O O O O O O O Si Si O Si O O O O Si Si O O Si O O Si Si O Si O Si Si O O O O Si Si O O O O O O O Si Si O O O Si Si Si O O Si O O O Si O O O Si O O O O Hf O O O O Hf O O O O Hf O O O O O O Hf O Hf O O Hf O O O O Hf Hf Hf Hf Hf O Hf Hf Hf Hf O Hf Hf Hf O Hf O O O O Hf O Hf O O O O O O O O O O Hf O O Hf O Hf O O O O O Zr Ge Ge Zr O O O O O O O Ge Zr O O O O Zr O Ge O", "tags": "001001101000110110010000100110111011001001111000011011011100100101110101111211211112112222121222212212221121211121221122111221112212122211222112111111111111111111111111", "positions_angstrom": [[9.808, 4.388, 6.028], [6.827, 3.411, 7.822], [0.07, 7.298, 11.485], [0.954, 9.727, 6.476], [6.502, 7.398, 5.48], [4.8, 6.798, 9.987], [3.008, 4.511, 9.233], [2.878, 5.903, 8.384], [8.336, 7.914, 9.813], [0.759, 0.532, 5.49], [5.803, 4.938, 6.032], [9.678, 7.114, 7.484], [6.427, 4.418, 10.191], [5.864, 1.671, 12.542], [9.866, 4.404, 7.643], [3.142, 8.461, 9.01], [0.34, 1.407, 11.817], [4.779, 7.23, 7.317], [6.358, 0.833, 6.464], [9.596, 1.619, 10.775], [8.28, 4.0, 5.634], [10.03, 7.358, 5.92], [0.396, 3.266, 5.535], [7.738, 0.859, 7.362], [7.315, 3.909, 12.714], [0.888, 8.255, 5.794], [6.811, 3.658, 6.226], [0.484, 8.815, 11.64], [3.686, 9.475, 11.395], [4.859, 0.7, 7.18], [0.023, 4.094, 9.076], [3.306, 6.974, 12.316], [5.604, 5.783, 12.196], [3.263, 0.778, 7.614], [5.848, 3.364, 9.121], [3.362, 4.82, 10.801], [3.914, 7.117, 8.66], [10.159, 9.804, 7.498], [6.648, 1.18, 11.176], [6.037, 6.415, 6.675], [4.265, 3.652, 8.641], [10.384, 5.022, 12.607], [6.03, 1.91, 9.874], [1.608, 3.724, 9.052], [4.239, 6.097, 11.364], [0.844, 1.93, 6.34], [7.196, 6.24, 7.834], [6.655, 10.052, 5.482], [10.175, 5.834, 5.354], [1.547, 3.222, 13.37], [10.319, 5.443, 9.914], [2.39, 1.992, 6.903], [1.259, 9.514, 10.429], [1.438, 1.672, 13.023], [7.415, 8.677, 5.877], [9.475, 9.5, 11.937], [9.752, 2.998, 9.985], [3.149, 0.594, 9.249], [9.21, 0.554, 8.009], [8.287, 7.394, 8.252], [0.317, 4.164, 13.895], [6.299, 2.237, 5.619], [8.869, 8.301, 5.232], [2.865, 9.669, 10.041], [10.222, 1.77, 7.54], [8.226, 5.921, 11.431], [8.185, 1.666, 11.616], [6.912, 4.984, 11.639], [7.6, 8.695, 7.519], [9.254, 0.505, 9.632], [2.43, 9.941, 7.144], [9.844, 5.877, 11.381], [6.22, 4.45, 17.532], [9.464, 7.954, 19.704], [4.545, 6.847, 18.055], [6.2, 9.105, 23.756], [9.966, 3.801, 18.761], [1.842, 1.144, 17.167], [2.702, 9.108, 23.758], [8.929, 4.145, 17.124], [6.462, 8.205, 19.579], [5.151, 2.782, 16.619], [9.511, 5.268, 20.075], [4.447, 6.702, 21.754], [0.859, 5.034, 15.116], [7.176, 5.901, 15.227], [4.445, 2.705, 23.33], [9.699, 6.666, 23.715], [0.949, 9.427, 21.945], [2.699, 3.853, 23.768], [6.188, 8.716, 16.466], [6.196, 1.412, 23.701], [0.549, 6.699, 17.9], [2.699, 0.042, 22.225], [0.941, 1.457, 21.745], [6.201, 0.043, 22.228], [4.445, 1.452, 21.744], [3.035, 9.704, 15.369], [9.7, 0.047, 22.231], [9.7, 9.11, 23.763], [3.042, 5.737, 19.934], [4.45, 9.425, 21.939], [7.949, 1.456, 21.749], [4.451, 7.959, 23.335], [1.048, 0.667, 18.927], [6.569, 9.788, 18.208], [0.946, 2.705, 23.335], [9.67, 8.314, 17.344], [6.194, 3.853, 23.758], [0.926, 7.429, 19.724], [7.859, 6.758, 19.698], [4.113, 8.28, 16.582], [7.952, 7.959, 23.335], [6.117, 5.539, 20.068], [6.197, 5.293, 22.234], [2.698, 5.294, 22.24], [4.372, 7.721, 19.855], [8.472, 9.76, 17.838], [0.95, 7.961, 23.34], [9.697, 1.414, 23.706], [8.158, 6.686, 17.667], [2.653, 0.56, 20.068], [4.69, 7.646, 14.658], [9.699, 5.296, 22.241], [7.952, 6.705, 21.753], [9.682, 9.634, 14.199], [0.665, 9.292, 18.57], [6.188, 0.239, 20.09], [7.95, 4.179, 21.948], [7.953, 9.428, 21.942], [2.584, 8.368, 20.172], [2.699, 6.666, 23.711], [5.602, 1.061, 17.611], [2.695, 1.411, 23.696], [0.948, 4.18, 21.953], [6.202, 6.663, 23.706], [4.505, 1.034, 19.486], [3.697, 4.386, 16.911], [4.444, 4.176, 21.943], [7.947, 2.707, 23.335], [9.696, 3.856, 23.767], [4.542, 4.886, 18.821], [4.362, 9.438, 18.438], [0.945, 6.708, 21.757], [6.76, 2.85, 15.501], [10.04, 1.873, 19.206], [4.438, 2.906, 18.938], [1.882, 5.375, 16.752], [4.504, 1.099, 13.566], [1.645, 0.123, 15.795], [3.42, 8.718, 13.272], [2.555, 7.166, 16.305], [6.771, 10.093, 10.86], [0.843, 0.851, 14.35], [4.216, 2.022, 14.997], [9.604, 3.202, 14.319], [2.919, 1.099, 12.733], [1.181, 9.02, 13.101], [7.606, 5.205, 16.761], [6.734, 7.759, 14.697], [7.392, 8.177, 12.805], [5.006, 9.957, 13.683], [0.269, 9.537, 15.974], [8.371, 0.484, 14.218], [7.834, 2.457, 13.939], [8.78, 8.261, 15.32], [7.893, 8.814, 11.269], [1.244, 4.052, 18.198]]}, "structure_after_r2SCAN": {"cell_angstrom": [10.5, 10.5, 29.0], "elements": "Si O O Si O O Si O O O O O O O O O O O Si Si O Si O O O O Si Si O O Si O O Si Si O Si O Si Si O O O O Si Si O O O O O O O Si Si O O O Si Si Si O O Si O O O Si O O O Si O O O O Hf O O O O Hf O O O O Hf O O O O O O Hf O Hf O O Hf O O O O Hf Hf Hf Hf Hf O Hf Hf Hf Hf O Hf Hf Hf O Hf O O O O Hf O Hf O O O O O O O O O O Hf O O Hf O Hf O O O O O Zr Ge Ge Zr O O O O O O O Ge Zr O O O O Zr O Ge O", "tags": "001001101000110110010000100110111011001001111000011011011100100101110101111211211112112222121222212212221121211121221122111221112212122211222112111111111111111111111111", "positions_angstrom": [[9.808, 4.388, 6.028], [6.827, 3.411, 7.822], [-0.03, 7.283, 11.558], [0.954, 9.727, 6.476], [6.502, 7.398, 5.48], [4.777, 6.799, 9.992], [2.996, 4.505, 9.224], [2.878, 5.903, 8.384], [8.352, 7.927, 9.792], [0.759, 0.532, 5.49], [5.803, 4.938, 6.032], [9.678, 7.114, 7.484], [6.372, 4.427, 10.182], [5.766, 1.666, 12.467], [9.866, 4.404, 7.643], [3.134, 8.462, 8.978], [0.266, 1.434, 11.741], [4.779, 7.23, 7.317], [6.358, 0.833, 6.464], [9.513, 1.667, 10.739], [8.28, 4.0, 5.634], [10.03, 7.358, 5.92], [0.396, 3.266, 5.535], [7.738, 0.859, 7.362], [7.238, 3.918, 12.684], [0.888, 8.255, 5.794], [6.811, 3.658, 6.226], [0.399, 8.808, 11.588], [3.618, 9.492, 11.36], [4.859, 0.7, 7.18], [-0.001, 4.13, 9.083], [3.172, 6.992, 12.226], [5.517, 5.791, 12.202], [3.263, 0.778, 7.614], [5.833, 3.372, 9.106], [3.335, 4.803, 10.791], [3.914, 7.117, 8.66], [10.159, 9.804, 7.498], [6.578, 1.187, 11.122], [6.037, 6.415, 6.675], [4.265, 3.652, 8.641], [10.228, 4.882, 12.453], [5.981, 1.909, 9.814], [1.578, 3.74, 9.066], [4.166, 6.104, 11.355], [0.844, 1.93, 6.34], [7.196, 6.24, 7.834], [6.655, 10.052, 5.482], [10.175, 5.834, 5.354], [1.45, 3.236, 13.353], [10.256, 5.512, 9.859], [2.39, 1.992, 6.903], [1.192, 9.453, 10.355], [1.337, 1.697, 12.955], [7.415, 8.677, 5.877], [9.397, 9.521, 11.853], [9.676, 3.049, 9.959], [3.107, 0.595, 9.24], [9.21, 0.554, 8.009], [8.287, 7.394, 8.252], [0.162, 4.138, 13.807], [6.299, 2.237, 5.619], [8.869, 8.301, 5.232], [2.805, 9.658, 10.005], [10.222, 1.77, 7.54], [8.12, 5.953, 11.381], [8.101, 1.688, 11.569], [6.825, 5.005, 11.632], [7.6, 8.695, 7.519], [9.221, 0.521, 9.62], [2.43, 9.941, 7.144], [9.734, 5.882, 11.331], [5.924, 4.587, 17.361], [9.152, 8.03, 19.45], [4.199, 6.922, 17.892], [5.863, 9.231, 23.533], [9.669, 3.907, 18.554], [1.608, 1.225, 17.059], [2.365, 9.234, 23.534], [8.65, 4.216, 16.91], [6.189, 8.321, 19.347], [4.895, 2.903, 16.467], [9.16, 5.361, 19.854], [4.11, 6.829, 21.53], [0.602, 5.142, 14.958], [6.946, 5.964, 15.015], [4.108, 2.831, 23.106], [9.362, 6.792, 23.491], [0.612, 9.553, 21.721], [2.362, 3.979, 23.544], [5.972, 8.771, 16.334], [5.859, 1.538, 23.477], [0.337, 6.849, 17.71], [2.362, 0.168, 22.001], [0.604, 1.583, 21.521], [5.864, 0.169, 22.004], [4.108, 1.578, 21.521], [2.88, 9.816, 15.271], [9.363, 0.173, 22.007], [9.363, 9.236, 23.539], [2.673, 5.823, 19.733], [4.113, 9.551, 21.715], [7.612, 1.582, 21.525], [4.114, 8.085, 23.111], [0.721, 0.802, 18.791], [6.334, 9.924, 18.013], [0.609, 2.831, 23.111], [9.392, 8.412, 17.214], [5.857, 3.98, 23.534], [0.668, 7.567, 19.542], [7.552, 6.835, 19.476], [3.895, 8.336, 16.424], [7.615, 8.085, 23.112], [5.773, 5.674, 19.865], [5.86, 5.419, 22.01], [2.36, 5.42, 22.017], [4.111, 7.854, 19.663], [8.226, 9.922, 17.63], [0.612, 8.087, 23.116], [9.36, 1.54, 23.482], [7.882, 6.753, 17.458], [2.347, 0.666, 19.877], [4.514, 7.666, 14.534], [9.362, 5.422, 22.018], [7.615, 6.831, 21.529], [9.533, 9.658, 14.091], [0.358, 9.43, 18.467], [5.864, 0.354, 19.876], [7.613, 4.305, 21.724], [7.616, 9.554, 21.719], [2.322, 8.49, 19.988], [2.362, 6.792, 23.487], [5.329, 1.146, 17.391], [2.358, 1.538, 23.472], [0.611, 4.306, 21.729], [5.865, 6.789, 23.482], [4.183, 1.101, 19.234], [3.418, 4.496, 16.735], [4.107, 4.302, 21.719], [7.61, 2.833, 23.111], [9.359, 3.982, 23.543], [4.205, 4.968, 18.676], [4.088, 9.539, 18.234], [0.608, 6.834, 21.533], [6.57, 2.937, 15.417], [9.697, 1.997, 19.009], [4.153, 2.981, 18.689], [1.634, 5.517, 16.575], [4.372, 1.119, 13.463], [1.455, 0.17, 15.708], [3.27, 8.732, 13.21], [2.311, 7.284, 16.01], [6.706, 10.114, 10.76], [0.692, 0.867, 14.241], [4.038, 2.112, 14.827], [9.496, 3.137, 14.262], [2.8, 1.12, 12.613], [1.092, 9.055, 13.035], [7.328, 5.27, 16.556], [6.55, 7.844, 14.568], [7.265, 8.211, 12.693], [4.874, 9.983, 13.643], [0.089, 9.572, 15.869], [8.2, 0.481, 14.128], [7.691, 2.461, 13.919], [8.588, 8.312, 15.189], [7.817, 8.845, 11.195], [0.941, 4.162, 17.987]]}, "run_times": ["melt and quench of 2 cells with the learned potential PET-MAD, 64 runs (168 atoms): 2,109 to 6,136 s each on 4 vCPUs (AMD EPYC, Intel Xeon).", "r²SCAN relaxation, 128 runs (168 atoms): 109 to 1,569 s each on 16 vCPUs (AMD EPYC, Intel Xeon).", "HSE06 single point, 4 runs (168 atoms): 424 to 1,477 s each on 16 vCPUs (AMD EPYC, Intel Xeon)."]}